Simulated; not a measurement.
{"formula": "Sc4Hf2Sn3N3", "space_group": "C2/c", "property": "orbital make-up of the electronic states", "method": {"name": "r²SCAN, with Löwdin's projections of the states", "program": "our DFT code", "known_error": "In our tests on 61 crystals, our DFT code and VASP agreed within 0.05 eV on a centre and 1 point on a share nine times in ten, but another choice of orbitals often changes a share by 10 to 60% of itself, and typically moves a centre by 0.1 eV, or by 0.3 for an early metal's d and 0.7 for a metal's p."}, "notes": ["Our DFT code projects the states on free atoms' orbitals, made orthogonal by Löwdin's method, and our own script averages over energy, so counts and shares are approximate.", "A shell's centre is the mean energy of the middle 80% of its filled states, over all its element's atoms, and its marks are the means around their 10% and 90% points. Its count includes its share of the bonds, so a formally empty shell has one too.", "What a shell has below the lowest energy that is counted, as in the 2s bands of N, O and F, is left out, so its count can be short.", "Energies are from the Fermi level, and states are counted down to −12 eV, or −17 for Sn 5s. A shell may have gaps between its marks, so its centre is a mean and needn't be a level. Weight in a distant band can pull a mark far out, and the centre too.", "Densities of states are of both spins, and are converged to about 5%, except beside narrow peaks and in dips. Those at the Fermi level are averaged over about 0.1 eV, so beside a steep edge they take in its tail.", "The rest of the states lies in shells that aren't named, such as most elements' outer s, or in no orbital, as between the atoms. Most metals' empty p shells aren't projected on, so their neighbours' counts and shares take in part of that weight.", "The d shell of Sc is wide enough to take in part of the neighbours' states, so its weight in the filled states and at the Fermi level can be too high.", "These states are calculated without spin–orbit coupling, which would split Hf 5d and Sn 5p."], "structure": {"cell": {"a": 9.888, "b": 5.712, "c": 14.679, "beta": 103.04}, "sites": [["Sc", "8f", 0.1113, 0.0788, 0.0835], ["Sc", "8f", 0.2199, 0.0861, 0.4165], ["Hf", "8f", 0.0584, 0.4147, 0.9191], ["Sn", "4e", 0, 0.9115, 0.25], ["Sn", "8f", 0.1637, 0.4198, 0.2492], ["N", "4c", 0.25, 0.25, 0], ["N", "8f", 0.0816, 0.2547, 0.4999]], "relaxed_in": "r²SCAN", "starting_structure": "a calculated one from the Open Quantum Materials Database"}, "values": {"filled_shells": {"Sc 3d": {"electrons_per_atom": 1.8, "centre_eV": -2.7, "lower_mark_eV": -5.9, "upper_mark_eV": -0.4}, "Hf 5d": {"electrons_per_atom": 2.8, "centre_eV": -3.21, "lower_mark_eV": -6.3, "upper_mark_eV": -0.5}, "Sn 5s": {"electrons_per_atom": 1.4, "centre_eV": -7.76, "lower_mark_eV": -10.3, "upper_mark_eV": -3.7}, "Sn 5p": {"electrons_per_atom": 2.9, "centre_eV": -3.25, "lower_mark_eV": -7.5, "upper_mark_eV": -1.4}, "N 2p": {"electrons_per_atom": 4.1, "centre_eV": -5.01, "lower_mark_eV": -6.0, "upper_mark_eV": -4.0}}, "states_at_the_fermi_level_per_eV_per_atom": 0.33, "mean_states_per_eV_per_atom_in_ranges_from_the_fermi_level": {"−1.5 to 0 eV": 0.35, "−0.3 to 0 eV": 0.32, "0 to 0.3 eV": 0.34, "0 to 1.5 eV": 0.49}, "shares_at_the_fermi_level_percent": {"Sc 3d": 43, "Hf 5d": 28, "Sn 5p": 18, "N 2p": 4, "Sn 5s": 2, "the rest": 5}, "states_at_the_fermi_level_per_eV_per_atom_of_its_element": {"Sc 3d": 0.43, "Hf 5d": 0.55, "Sn 5s": 0.025, "Sn 5p": 0.23, "N 2p": 0.046}}, "ground_state": {"method": "r²SCAN", "program": "our DFT code", "energy_above_hull_meV_per_atom": 58, "magnetic_order": "none"}, "notes_on_the_results": {"notes": ["Within 1.5 eV of the Fermi level the density of states, per eV and atom and averaged over about 0.1 eV, is highest (0.73) at +1.30 eV. Within 1.5 eV of the Fermi level it is lowest (0.21) at the lower end of that range."]}, "run_times": {"this_property": ["Our DFT code, r²SCAN single point with density of states (24 atoms, 8×8×8 k-mesh, 14×14×14 k-mesh for the density of states): 8.2 min on 16 vCPUs (Intel Xeon)."]}}